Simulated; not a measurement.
{"formula": "Sr8PtP2", "space_group": "C2/m", "property": "Bader charges", "method": {"name": "r²SCAN, with Bader's analysis of the density", "program": "our DFT code", "known_error": "In our tests on over 100 crystals, our DFT code's and VASP's mean charges of an element differed by 0.01 e in the median, and by about 0.3 e at most, in perchlorates, where our DFT code's match a calculation with all the electrons."}, "notes": ["A Bader charge is not an oxidation state: in a salt it's usually smaller, and in an alloy it also counts how the atoms share the space.", "Our own script averages the atoms' charges, and gives any maximum of the density on a bond between two like atoms of a non-metal or metalloid to those atoms.", "The values leave out spin–orbit coupling.", "The remaining notes are on the crystal's structure and ground state.", "r²SCAN can give a metal moments that are too large, or that the real one lacks, and can choose the wrong order."], "caution": "Some of these results are doubtful; see the notes after them.", "values": {"mean_charges_e": null}, "structure": {"cell": {"a": 13.034, "b": 9.423, "c": 7.534, "beta": 107.74}, "sites": [["Sr", "4i", 0.138, 0, 0.7477], ["Sr", "4i", 0.4298, 0, 0.2476], ["Sr", "8j", 0.1496, 0.207, 0.2515], ["Pt", "2a", 0, 0, 0], ["P", "4i", 0.3122, 0, 0.5373]], "relaxed_in": "r²SCAN", "starting_structure": "a calculated one from the Alexandria database"}, "ground_state": {"method": "r²SCAN", "program": "our DFT code", "energy_above_hull_meV_per_atom": 91, "magnetic_order": "ferromagnetic", "kind_of_order_is_decided_in_this_method": false}, "notes_on_the_results": {"notes": ["A run for this analysis departs from the ground state's: a moment differs by 2.34 μB. So one of the two isn't converged, or they are in different states. For that reason its figures, which follow, don't count as the crystal's values.", "Bader charges, in e, as each element's mean: Pt −2.92 and P −2.25.", "The density has maxima away from the nuclei, whose 0.82 electrons per formula unit belong to no atom.", "Some are so faint that a small change of the density could remove them. Sr has +1.03 e with them and about +0.93 without, so its charge is not settled.", "The atoms' regions have mean volumes, in Å³, of: Sr 32.1, Pt 65.2 and P 49.0. They leave out 5% of the cell, where the density is under 0.001 electrons per bohr³ or belongs to no atom.", "The remaining notes are on the crystal's structure and ground state.", "The magnetic order is undecided, since a rougher run with opposed spins, which are slight within the atomic spheres, ended near or below parallel spins and wasn't followed up."]}, "run_times": {"this_property": ["Our DFT code, r²SCAN single point with Bader charges (11 atoms, 196 k-points, spin-polarised): 9.7 min on 16 vCPUs (AMD EPYC)."]}}